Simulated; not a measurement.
{"formula": "CoRuO4", "space_group": "I4_1md", "property": "a calculation that gave no result", "of": {"calculation": "magnetocrystalline anisotropy", "settings": {"functional": "r2SCAN", "self-consistent": false}}, "method": {"name": "magnetocrystalline anisotropy, for the crystal as relaxed in r²SCAN+U (U = 2.3 eV on Co)", "program": "dft"}, "notes": ["The remaining notes are on the crystal's structure and ground state.", "r²SCAN+U can choose the wrong magnetic order, or give one to a crystal that really has none."], "caution": "The crystal's structure or ground state is in some doubt; see the notes after the results.", "structure": {"cell": {"a": 6.226, "c": 5.913}, "sites": [["Co", "4a", 0, 0, 0], ["Ru", "4a", 0, 0, 0.4951], ["O", "8b", 0, 0.1953, 0.2446], ["O", "8b", 0, 0.1951, 0.755]], "relaxed_in": "r²SCAN+U (U = 2.3 eV on Co)", "starting_structure": "a calculated one from the Alexandria database"}, "ground_state": {"method": "r²SCAN+U", "program": "dft", "energy_above_hull_meV_per_atom": 37, "magnetic_order": "ferromagnetic"}, "notes_on_the_results": {"notes": ["The anisotropy is not settled, since the spins' response to spin–orbit coupling could not be solved.", "The remaining notes are on the crystal's structure and ground state.", "Another structure of this formula, one from our own calculations in space group Cmmm, lies 8 meV per atom below the crystal.", "The crystal comes out as a metal with its U, which suits insulators: a U favours moments, and an order of charges or orbitals that would open a gap can be missed.", "The ground state leaves out spin–orbit coupling, which is strong on Ru, and can change or remove the moments, and with them the order and any gap."]}, "run_times": {"this_calculation": ["r²SCAN single point with force-theorem magnetic anisotropy, stopped by an error (12 atoms, 7×7×7 k-mesh, spin-polarised): 70 s on 16 vCPUs (AMD EPYC)."]}}